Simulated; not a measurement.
{"formula": "La2NiGa7", "space_group": "P4mm", "property": "optical response and colour of a metal", "method": {"name": "r²SCAN", "program": "dft", "known_error": "In our tests on 21 metals, its reflectance near 633 nm missed the measured one by 4 percentage points in the median, but by 19 to 28 in copper, TiN and AuAl₂, and in an earlier test by 38 in VN."}, "notes": ["The spectrum is that of independent particles, without local fields or spin–orbit coupling. The free electrons' damping isn't calculated, but taken as 0.1 eV. The transitions between bands are smeared by 0.1 eV, and their lifetimes, which would smooth peaks and dips, are left out.", "A reflectance is a flat surface's at normal incidence, and the colour is that of its mirror reflection in daylight. They and ε are means over polarisations. The film is free-standing and has that mean ε, and the sunlight is AM1.5G. The sphere is far smaller than the wavelength, and a value for a range is a mean over photon energy. The dip is the lowest clear local minimum from 390 to 750 nm, and its place is only rough.", "r²SCAN misplaces the f levels of La, so the transitions from or to them are unreliable.", "The lowest plasmon is taken as the first energy at which ε₁ rises through zero with an ε₂ under 2, or under 5 if that zero is sharp. The strongest peak of energy loss can lie far higher. Over 8 eV ε₁ often grazes zero, so the plasmon can be many eV wide, and another zero could have counted. Its energy hasn't been tested against measurement."], "values": {"unscreened_plasma_energy_of_free_electrons_eV": 3.29, "least_unscreened_plasma_energy_over_polarisations_eV": 2.25, "polarisation_of_plasmon_and_onset": "across c", "lowest_plasmon_eV": 13.65, "interband_onset_eV": null, "reflectance_percent": {"450 nm": 57, "550 nm": 59, "633 nm": 60, "650 nm": 59}, "permittivity_at_633_nm": {"ε1": -2.3, "ε2": 26}, "dip_in_reflectance": {"wavelength_nm": 400, "reflectance_percent": 55}, "interband_ε2": {"0.5 eV": 109, "0.75 eV": 67, "1 eV": 42, "1.25 eV": 34, "1.5 eV": 32, "2 eV": 26, "3 eV": 17, "5 eV": 7.6}, "plasmonic_quality_−ε1/ε2_at_633_nm": 0.09, "colour_CIELAB": {"L*": 81, "a*": 0, "b*": 2, "C*": 2}, "sunlight_absorbed_by_an_opaque_piece_percent": 37, "daylight_through_a_10_nm_film_percent": 18, "width_of_hyperbolic_range_eV": 0.0, "absorption_of_a_small_sphere_in_water_um2_per_um3": {"400 to 700 nm": 13, "700 to 1350 nm": 4.3}, "mean_interband_ε2_from_800_to_2500_nm": 53}, "structure": {"cell": {"a": 4.332, "c": 10.359}, "sites": [["La", "1a", 0, 0, 0], ["La", "1b", 0.5, 0.5, 0.4844], ["Ni", "1a", 0, 0, 0.3486], ["Ga", "1a", 0, 0, 0.5754], ["Ga", "1b", 0.5, 0.5, 0.1023], ["Ga", "1b", 0.5, 0.5, 0.8627], ["Ga", "2c", 0.5, 0, 0.2482], ["Ga", "2c", 0.5, 0, 0.7284]], "relaxed_in": "r²SCAN", "starting_structure": "a guess, made by putting other elements into another crystal's structure, and relaxing or resizing it with learned potentials"}, "ground_state": {"method": "r²SCAN", "program": "dft", "energy_above_hull_meV_per_atom": 15, "magnetic_order": "none"}, "notes_on_the_results": {"notes": ["The free electrons' plasma energy is 3.29 eV (3.7 across c and 2.3 along c). The plasmon is given for light polarised across c, where the crystal conducts best. With the transitions between bands, the lowest plasmon lies at 13.65 eV, where that polarisation's ε₁ rises through zero and ε₂, with the free electrons' part, is 0.29.", "For light polarised across c, the ε₂ of the transitions between bands is already over 1 at 0.3 eV, the lowest energy that is looked at, so no onset is given. A clear window, in which it stays under 1 just above the plasmon, is looked for only where the plasmon lies under 5 eV.", "The absorption of a small sphere of it in water has no strong, clear peak between 0.5 and 5 eV, but rises to 67 μm² per μm³ by 5 eV. The sphere's plasmon needs ε₁ near −3.5 and a small ε₂.", "From 1.07 eV to 1.80 eV, ε₁ is negative for one polarisation and positive for another, and that is the widest of several such stretches. But to count as hyperbolic it has to be larger in size than ε₂ in both, and no such range is 0.05 eV wide. Within that stretch it comes nearest at 1.40 eV, where ε is −5.8 + 33i across c and 4.4 + 33i along c.", "The remaining notes are on the crystal's structure and ground state.", "The crystal lies 15 meV per atom above another structure of this formula, one built by analogy with a form of La₂NiAl₇, in space group I4_1md."]}, "run_times": {"this_property": ["r²SCAN single point with independent-particle optics (10 atoms, 294 k-points, 147-point k-mesh for the optics, 152 bands, k·p interpolation between the k-points): 70 s on 4 vCPUs (AMD EPYC)."]}}